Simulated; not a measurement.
{"formula": "Ba2IrAgN", "space_group": "P4/mmm", "property": "orbital make-up of the electronic states", "method": {"name": "r²SCAN+rVV10, with Löwdin's projections of the states", "program": "our DFT code", "known_error": "In our tests on 61 crystals, our DFT code and VASP agreed within 0.05 eV on a centre and 1 point on a share nine times in ten, but another choice of orbitals often changes a share by 10 to 60% of itself, and typically moves a centre by 0.1 eV, or by 0.3 for an early metal's d and 0.7 for a metal's p."}, "notes": ["Our DFT code projects the states on free atoms' orbitals, made orthogonal by Löwdin's method, and our own script averages over energy, so counts and shares are approximate.", "A shell's centre is the mean energy of the middle 80% of its filled states, over all its element's atoms, and its marks are the means around their 10% and 90% points. Its count includes its share of the bonds, so a formally empty shell has one too.", "What a shell has below the lowest energy that is counted, as in the 2s bands of N, O and F, is left out, so its count can be short.", "Energies are from the Fermi level, and states are counted down to −12 eV, or −17 for Ba 5p. A shell may have gaps between its marks, so its centre is a mean and needn't be a level. Weight in a distant band can pull a mark far out, and the centre too.", "Densities of states are of both spins, and are converged to about 5%, except beside narrow peaks and in dips. Those at the Fermi level are averaged over about 0.1 eV, so beside a steep edge they take in its tail.", "The rest of the states lies in shells that aren't named, such as most elements' outer s, or in no orbital, as between the atoms. Most metals' empty p shells aren't projected on, so their neighbours' counts and shares take in part of that weight.", "The empty d shell of Ba is projected on for the shares, and not for the counts.", "The d shell of Ba is wide enough to take in part of the neighbours' states, so its weight at the Fermi level can be too high.", "These states are calculated without spin–orbit coupling, which would split Ba 5p and Ir 5d."], "values": {"filled_shells": {"Ba 5p": {"electrons_per_atom": 5.9, "centre_eV": -13.78, "lower_mark_eV": -14.3, "upper_mark_eV": -13.2}, "Ir 5d": {"electrons_per_atom": 7.8, "centre_eV": -2.8, "lower_mark_eV": -5.8, "upper_mark_eV": -1.4}, "Ag 4d": {"electrons_per_atom": 9.9, "centre_eV": -5.02, "lower_mark_eV": -5.2, "upper_mark_eV": -4.9}, "N 2p": {"electrons_per_atom": 4.2, "centre_eV": -4.75, "lower_mark_eV": -7.4, "upper_mark_eV": -1.8}}, "states_at_the_fermi_level_per_eV_per_atom": 0.37, "mean_states_per_eV_per_atom_in_ranges_from_the_fermi_level": {"−1.5 to 0 eV": 0.3, "−0.3 to 0 eV": 0.35, "0 to 0.3 eV": 0.38, "0 to 1.5 eV": 0.53}, "shares_at_the_fermi_level_percent": {"Ba 5d": 53, "Ir 5d": 18, "N 2p": 9, "Ag 4d": 1, "the rest": 19}, "states_at_the_fermi_level_per_eV_per_atom_of_its_element": {"Ba 5d": 0.49, "Ir 5d": 0.33, "Ag 4d": 0.019, "N 2p": 0.16}}, "structure": {"cell": {"a": 5.758, "c": 3.763}, "sites": [["Ba", "2e", 0, 0.5, 0.5], ["Ir", "1a", 0, 0, 0], ["Ag", "1c", 0.5, 0.5, 0], ["N", "1b", 0, 0, 0.5]], "relaxed_in": "r²SCAN+rVV10", "starting_structure": "a calculated one from the Open Quantum Materials Database"}, "ground_state": {"method": "r²SCAN+rVV10", "program": "our DFT code", "energy_above_hull_meV_per_atom": 0, "magnetic_order": "none"}, "notes_on_the_results": {"notes": ["Within 1.5 eV of the Fermi level the density of states, per eV and atom and averaged over about 0.1 eV, is highest (0.81) at +1.05 eV. Within 1.5 eV of the Fermi level it is lowest (0.18) at −0.95 eV."]}, "run_times": {"this_property": ["Our DFT code, r²SCAN+rVV10 single point with density of states, 2 runs (5 atoms, 360 k-points, 2,592-point k-mesh for the density of states): 12 to 13 s each on 16 vCPUs (AMD EPYC).", "Of these, the runs added for the analysis of the shells (methods run: r²SCAN+rVV10) used 3.2 vCPU-minutes.", "Of these, the runs added for the analysis of the Fermi level (methods run: r²SCAN+rVV10) used 3.5 vCPU-minutes.", "A calculation may also rest on runs that weren't added for it."]}}